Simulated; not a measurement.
{"formula": "GeO2", "space_group": "Ama2", "property": "Seebeck coefficient against doping and temperature", "of": {"carriers": "electrons"}, "method": {"name": "Boltzmann equation at a constant relaxation time, on r²SCAN's bands with spin–orbit coupling", "program": "The DFT code and BoltzTraP2 26.3.1", "known_error": "In our only tests with gaps over 1 eV in r²SCAN, on three oxides and TiCoSb, whose gaps reach 2.2 eV, it fell short of all 14 measured coefficients, typically by a third. Our checks add no k-points between the lines that a note describes, so a value can occasionally be off by several times what they show, above all where many bands cross near an edge, as in a supercell."}, "notes": ["Each mass is that of one parabolic band with as many electrons and the same conductivity or Seebeck coefficient.", "The values without an axis are for grains of all orientations side by side.", "While one sign of carrier conducts, the coefficient depends on how the relaxation time changes with energy, and not on its length. The second set of values has scattering in proportion to the density of states, which in doped crystals missed measurements by more, nearly always falling short, and sometimes had the wrong sign.", "The highest power factor is sought among the dopings of 10¹⁷ to 10²¹ per cm³ that give the coefficient the carriers' own sign, and leave the Fermi level within 0.5 eV of the gap.", "Doping only moves the Fermi level in the static crystal's bands, which is crude at 10²¹ per cm³. Phonon drag and polarons are left out, and whether the crystal can be so doped or so heated isn't calculated.", "The remaining notes are on the crystal's structure and ground state.", "The gap in r²SCAN is typically 20 to 30% too narrow, by our tests."], "structure": {"cell": {"a": 8.597, "b": 8.957, "c": 5.077}, "sites": [["Ge", "8c", 0.0637, 0.1642, 0], ["O", "4a", 0, 0, 0.1516], ["O", "4b", 0.25, 0.1524, 0.8664], ["O", "8c", 0.0639, 0.3032, 0.2396]], "relaxed_in": "r²SCAN", "starting_structure": "a calculated one from the Alexandria database"}, "values": {"net_doping_per_cm3": [1e+18, 1e+19, 1e+20, 1e+21], "seebeck_coefficient_microvolt_per_K": {"300 K": [-402, -212, -68, null], "600 K": [-492, -297, -123, null], "900 K": [-546, -349, -166, null]}, "seebeck_coefficient_with_scattering_by_density_of_states_microvolt_per_K": {"300 K": [-357, -171, -44, null], "600 K": [-445, -251, -87, null], "900 K": [-496, -300, -122, null]}, "seebeck_coefficient_by_axis_microvolt_per_K": {"a": {"300 K": [-402, null, -68, null], "600 K": [-492, -297, -123, null], "900 K": [-546, -349, -166, null]}, "b": {"300 K": [-402, -211, -68, null], "600 K": [-492, -297, -123, null], "900 K": [-546, -349, -166, null]}, "c": {"300 K": [null, null, -68, null], "600 K": [-492, -297, -123, null], "900 K": [-546, -349, -166, null]}}, "conductivity_over_relaxation_time_1e18_per_ohm_m_s": {"300 K": [0.056, 0.56, 5.4, null], "600 K": [0.055, 0.55, 5.3, null], "900 K": [0.053, 0.53, 5.2, null]}, "conductivity_over_relaxation_time_by_axis_1e18_per_ohm_m_s": {"a": {"300 K": [0.058, null, 5.5, null], "600 K": [0.056, 0.56, 5.4, null], "900 K": [0.055, 0.55, 5.3, null]}, "b": {"300 K": [0.058, 0.57, 5.5, null], "600 K": [0.056, 0.56, 5.4, null], "900 K": [0.054, 0.54, 5.3, null]}, "c": {"300 K": [null, null, 5.1, null], "600 K": [0.052, 0.52, 5.0, null], "900 K": [0.05, 0.5, 4.9, null]}}, "fermi_level_above_the_conduction_band_bottom_eV": {"300 K": [-0.06, 0.01, 0.15, null], "600 K": [-0.17, -0.04, 0.14, null], "900 K": [-0.3, -0.12, 0.11, null]}, "conductivity_mass_in_electron_masses": {"300 K": [0.5, 0.5, 0.52, null], "600 K": [0.52, 0.52, 0.53, null], "900 K": [0.53, 0.53, 0.55, null]}, "seebeck_mass_in_electron_masses": {"300 K": [0.49, 0.49, 0.5, null], "600 K": [0.5, 0.5, 0.5, null], "900 K": [0.5, 0.5, 0.51, null]}, "highest_power_factor_over_relaxation_time_1e10_W_per_m_K2_s": {"300 K": 2.9, "600 K": 8.1, "900 K": 15}, "doping_at_that_power_factor_per_cm3": {"300 K": 3e+19, "600 K": 9e+19, "900 K": 2e+20}, "seebeck_coefficient_at_that_power_factor_microvolt_per_K": {"300 K": -131, "600 K": -133, "900 K": -134}, "gap_of_these_bands_eV": 4.48}, "ground_state": {"method": "r²SCAN", "program": "dft", "energy_above_hull_meV_per_atom": 80, "magnetic_order": "none"}, "notes_on_the_results": {"notes": ["The bands have a gap of 4.48 eV, against a gap of 4.48 eV without spin–orbit coupling.", "Within 0.3 eV of their bottom, the conduction bands have minima at Γ (one valley).", "The sums count the calculated bands' states within 1.2 eV of the band edges, with BoltzTraP2's limit on the Fermi function's argument (fd._FD_XMAX) set to 60. For the second set, our script finds the mean squared velocity at each energy in bins of 0.005 meV, on up to eight randomly shifted k-meshes.", "BoltzTraP2 interpolated the bands from 330 k-points that symmetry leaves distinct, and misses further points near the edges by about 1 meV. The crystal's lattice planes lie up to 8.6 Å apart, so each k-point near a band edge was put on a line of 12 across the zone, at right angles to those planes. As a check, the sums were repeated with lines of half as many, and with a Fourier series that is smoother from one line to the next, each time with other random shifts. That changes the given tables of Seebeck coefficients and conductivities by 5% or less, with a coefficient's size taken as at least 86 μV/K and at most 500. Any that it changes by over 5%, or doesn't give, is null, as is an axis's coefficient wherever its conductivity is. So is any mass or power factor that rests on one, or itself changes by over 10%, or whose best doping isn't settled.", "A Seebeck coefficient is also null where the Fermi level would lie over 0.5 eV beyond the gap, which wasn't calculated.", "The remaining notes are on the crystal's structure and ground state.", "The crystal lies 80 meV per atom above another structure of this formula, one from the Materials Project in space group P4_2/mnm."]}, "run_times": {"this_property": ["r²SCAN+SOC single point with band energies, 3 runs (12 atoms, 48 k-points): from 16 s (bands at 40 k-points) to 20 s (bands at 29 k-points) on 16 vCPUs, summing to 54 s.", "r²SCAN+SOC single point with band energies (12 atoms, 48 k-points, bands at 233 k-points): 59 s on 16 vCPUs (Intel Xeon).", "BoltzTraP2, band interpolation and Boltzmann transport, 3 runs (12 atoms, 28 bands): from 47 s to 62 s (both of those: 330 irreducible k-points) on 4 vCPUs (Intel Xeon), summing to 2.7 min.", "BoltzTraP2, band interpolation and search for valleys (12 atoms, 28 bands, 103 irreducible k-points): 3 s on 4 vCPUs (AMD EPYC).", "Together these used 41 vCPU-minutes."]}}